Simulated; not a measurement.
{"formula": "Zr4RuCu3", "space_group": "P4/mmm", "property": "orbital make-up of the electronic states", "method": {"name": "r²SCAN, with Löwdin's projections of the states", "program": "our DFT code", "known_error": "In our tests on 61 crystals, our DFT code and VASP agreed within 0.05 eV on a centre and 1 point on a share nine times in ten, but another choice of orbitals often changes a share by 10 to 60% of itself, and typically moves a centre by 0.1 eV, or by 0.3 for an early metal's d and 0.7 for a metal's p."}, "notes": ["Our DFT code projects the states on free atoms' orbitals, made orthogonal by Löwdin's method, and our own script averages over energy, so counts and shares are approximate.", "A shell's centre is the mean energy of the middle 80% of its filled states, over all its element's atoms, and its marks are the means around their 10% and 90% points. Its count includes its share of the bonds, so a formally empty shell has one too.", "Energies are from the Fermi level, and states are counted down to −12 eV, or −17 for Zr 4d. A shell may have gaps between its marks, so its centre is a mean and needn't be a level. Weight in a distant band can pull a mark far out, and the centre too.", "Densities of states are of both spins, and are converged to about 5%, except beside narrow peaks and in dips. Those at the Fermi level are averaged over about 0.1 eV, so beside a steep edge they take in its tail.", "The rest of the states lies in shells that aren't named, such as most elements' outer s, or in no orbital, as between the atoms. Most metals' empty p shells aren't projected on, so their neighbours' counts and shares take in part of that weight."], "structure": {"cell": {"a": 4.598, "c": 6.538}, "sites": [["Zr", "4i", 0, 0.5, 0.2496], ["Ru", "1a", 0, 0, 0], ["Cu", "1b", 0, 0, 0.5], ["Cu", "1c", 0.5, 0.5, 0], ["Cu", "1d", 0.5, 0.5, 0.5]], "relaxed_in": "r²SCAN", "starting_structure": "a calculated one from the Alexandria database"}, "values": {"filled_shells": {"Zr 4d": {"electrons_per_atom": 3.2, "centre_eV": -2.2, "lower_mark_eV": -4.4, "upper_mark_eV": -0.3}, "Ru 4d": {"electrons_per_atom": 7.4, "centre_eV": -2.7, "lower_mark_eV": -4.1, "upper_mark_eV": -1.5}, "Cu 3d": {"electrons_per_atom": 9.6, "centre_eV": -3.39, "lower_mark_eV": -4.0, "upper_mark_eV": -2.4}}, "states_at_the_fermi_level_per_eV_per_atom": 0.94, "mean_states_per_eV_per_atom_in_ranges_from_the_fermi_level": {"−1.5 to 0 eV": 0.72, "−0.3 to 0 eV": 0.9, "0 to 0.3 eV": 0.86, "0 to 1.5 eV": 0.87}, "shares_at_the_fermi_level_percent": {"Zr 4d": 71, "Cu 3d": 10, "Ru 4d": 4, "the rest": 15}, "states_at_the_fermi_level_per_eV_per_atom_of_its_element": {"Zr 4d": 1.35, "Ru 4d": 0.33, "Cu 3d": 0.24}}, "ground_state": {"method": "r²SCAN", "program": "our DFT code", "energy_above_hull_meV_per_atom": 56, "magnetic_order": "none"}, "notes_on_the_results": {"notes": ["Within 1.5 eV of the Fermi level the density of states, per eV and atom and averaged over about 0.1 eV, is highest (1.25) at +1.15 eV. Within 1.5 eV of the Fermi level it is lowest (0.34) at +0.60 eV."]}, "run_times": {"this_property": ["Our DFT code, r²SCAN single point with density of states (8 atoms, 384 k-points, 1,960-point k-mesh for the density of states): 56 s on 4 vCPUs (AMD EPYC)."]}}